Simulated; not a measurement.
{"formula": "Mg2HfO4", "space_group": "C2/m", "property": "point defect", "of": {"defect": "Hf on Mg's site"}, "method": {"name": "r²SCAN supercell at one k-point, searched from several starting structures in PBEsol, relaxed in VASP, given its energies by single points in our DFT code, corrected for its size, and set against HSE06's band edges", "program": "VASP 6.6.1 for the supercells' structures, with our DFT code for their energies, our DFT code for the band edges and the permittivity, and pydefect 0.10.1 for the correction", "known_error": "This sort of defect wasn't checked systematically, but donors' levels deeper than 0.1 eV were 0.4 eV from measured ones on average, and anion vacancies' 0.6 eV; formation energies were 0.5 eV off for Schottky and Frenkel pairs, nearly all in halides, and a like calculation of neutral oxygen vacancies was 0.8 eV off. All those tests but the oxygen vacancies' had VASP's energies for the supercells, and not our DFT code's. The cells weren't relaxed again in our DFT code, which would usually change the energies only slightly. A capture's relaxation and emission peak are more sensitive to that."}, "notes": ["Charges from +2 to 0 were calculated, in a supercell of 63 atoms whose images lie 9.8 Å apart. There, at one mean-value k-point, away from Γ, VASP relaxed eleven defect structures with PBEsol, and then, with r²SCAN, the best at each charge that the defect held. A relaxation stops, often at its first step in the second functional, once it is predicted to gain under 4 meV more in the first or 8 meV in the second, and that gain is counted. One that runs out of steps may have up to 50 meV left. The size correction (after Kumagai and Oba) uses a static permittivity of 5.6 to 19.1 by axis.", "Each charge's spin was chosen at a k-point that splits degenerate levels, and in PBEsol unless another came close there, so a higher one may be the true one. Only the nearest neighbours are listed, so longer bonds may be left out. HSE06 often makes so wide a gap too narrow, by a few tenths of an eV or, in the widest, by over 2 eV, so levels may lie further from one edge or both than is given, and one just inside the true gap may be missed. The edges' error also passes into the formation energies of charged states, and of those with a shallow or localised carrier.", "The remaining notes are on the crystal's structure and ground state.", "The gap in r²SCAN is typically 20 to 30% too narrow, by our tests."], "caution": "Some of these results are doubtful; see the notes after them.", "structure": {"cell": {"a": 10.979, "b": 3.302, "c": 5.133, "beta": 106.39}, "sites": [["Mg", "4i", 0.3538, 0, 0.4777], ["Hf", "2a", 0, 0, 0], ["O", "4i", 0.1628, 0, 0.3217], ["O", "4i", 0.4478, 0, 0.2057]], "relaxed_in": "r²SCAN", "starting_structure": "a calculated one from the Alexandria database"}, "values": {"host_band_gap_eV": 5.49, "stable_charges": [2, 1, 0], "further_charges_may_be_stable": true, "transition_levels": [{"charges": "+2/+1", "above_valence_band_eV": 4.29, "below_conduction_band_eV": 1.19, "kind": "electron localised at the defect"}, {"charges": "+1/0", "above_valence_band_eV": null, "below_conduction_band_eV": null}], "formation_energy_with_fermi_level_at_valence_band_top_eV": {"+2": -7.83, "+1": -3.53, "0": 1.75}, "formation_energy_with_fermi_level_in_mid_gap_eV": -2.34, "growth_for_these_energies": {"favours_the_defect": "most", "chemical_potentials_from_elements_at_0_K_eV": {"Hf": -0.06, "Mg": -0.28}, "in_equilibrium_with": ["the phases into which the crystal would decompose, in its place", "solid HfO₂ from the Materials Project", "solid MgO from the Materials Project", "solid Hf₆O (structure by analogy)"]}, "opposite_growth": {"chemical_potentials_from_elements_at_0_K_eV": {"Hf": -9.21, "Mg": -4.85}, "in_equilibrium_with": ["the phases into which the crystal would decompose, in its place", "O₂ gas at 1000 K and 1 bar", "solid HfO₂ from the Materials Project", "solid MgO from the Materials Project"], "adds_to_formation_energy_eV": 4.57}, "unpaired_electrons": {"+2": 0, "+1": 1, "0": 0}, "capture_of_a_carrier": {"charge_before": 1, "captures": "hole", "zero_phonon_line_eV": 4.3, "relaxation_energy_eV": 1.6, "mean_phonon_energy_meV": 54, "huang_rhys_factor": 29.7, "classical_barrier_to_nonradiative_capture_eV": 1.14, "emission_peak_if_radiative_eV": 2.7, "emission_width_at_300_K_eV": 0.78}}, "ground_state": {"method": "r²SCAN", "program": "our DFT code", "energy_above_hull_meV_per_atom": 90, "magnetic_order": "none"}, "notes_on_the_results": {"notes": ["Aligned by the mean electrostatic potential, HSE06's valence-band top lies 0.76 eV below r²SCAN's, and its conduction-band bottom 0.26 eV above r²SCAN's, whose gap is 4.46 eV with the supercell's settings. These values leave out spin–orbit coupling, which hardly changes the ground state's gap. Unless it is said below, a deep level stays put while those edges move, so its depth changes by that edge's shift.", "The formation energies and levels are from single points in our DFT code with r²SCAN, at the same k-point, on the structures that VASP relaxed: the perfect cell's and the defect's at charges of +2, +1 and 0, and also as the trapped electron distorts it. The elements' energies are our DFT code's too, as the chemical potentials are. The structures, the spins, the orbitals that decide which states count and the relaxation that follows a capture are VASP's. So are r²SCAN's own gap and band edges above, and the energy by which the perfect crystal traps a carrier, which therefore compares only roughly with the energies here.", "At the level (+2/+1) the electron is localised on a pair of Hf that were 3.76 Å apart. Its energy is taken from the orbital that it fills, in the distorted cell with that orbital empty, since r²SCAN would spread it out, and moves with the conduction-band bottom from r²SCAN to HSE06. The level (+1/0) isn't settled, since if the localised electron comes out too deep, it comes out too near the conduction band. The crossing (+2/0) doesn't depend on that, and lies 4.79 eV above the valence-band top.", "At a charge of +2, it has 5 O at 1.96 to 2.14 Å, where Mg had 5 O at 1.96 to 2.32 Å. At a charge of 0, it has 5 O at 1.96 to 2.19 Å, where Mg had 5 O at 1.96 to 2.32 Å. At a charge of +1 the defect has the localised electron. It is shared by two Hf, which close from 3.76 to 3.45 Å and hold 39% and 22% of its orbital.", "These energies put the crystal 90 meV per atom above its competing phases of other formulas, so it is taken as level with them, which narrows the chemical potentials' range or fixes them.", "At a charge of +1 the defect can capture a hole from the valence-band top, which frees 4.30 eV. The atoms then move, by 4.3 amu^½ Å in mass-weighted distance, and give 1.60 eV to phonons, so the emission peaks at 2.70 eV. Of that relaxation, 0.48 eV is the correction for the cell's size, mostly for the ions' polarisation beyond it. The motion and its forces are only those within the cell. By the forces that set off that motion, the phonons' mean energy is 54 meV, and so the Huang–Rhys factor is 30. That makes the band 0.69 eV wide at half its height in the cold, and 0.78 eV at 300 K. The two states' parabolas cross 1.1 eV up, which is the classical barrier to capture without light. Any error in HSE06's gap passes into these energies. Stiff modes rule the phonons' mean energy, so the Huang–Rhys factor is a lower bound. This isn't the light of a transition within Hf's own d or f shells, which wasn't calculated. The hole is taken from its band's edge, though by this method it first traps itself in this crystal, by 0.77 eV, which would lower the zero-phonon line by as much. In our tests in GaN, this method's emission peaks were 0.15 to 0.9 eV too low.", "Where Hf has a partly filled d or f shell, its levels are less sure, since r²SCAN misplaces such a shell. No run was made at a negative charge, since the search stops where PBEsol shows no level of the defect's own for more electrons, so such a state isn't ruled out.", "By this method an electron also traps itself in the perfect crystal, by 0.19 eV, so no more than the rest of its depth binds it to the defect.", "These numbers aren't settled, and are only for information. Counted from the valence-band top, the runs put the level (+1/0) at 5.28 eV.", "O₂ is taken as no richer than at 1000 K and 1 bar, and all else is at 0 K. With the Fermi level less than 3.91 eV above the valence-band top its energy is below zero, so it would form until it had pushed the Fermi level back. No growth is in equilibrium with so unstable a crystal. Its own atoms' chemical potentials are on average 0.09 eV higher than those that are used, and one element's may be many times that, which would shift the formation energies, but not the levels."]}, "run_times": {"this_property": ["Our DFT code, r²SCAN single point (7 atoms, 120 k-points): 6 s on 4 vCPUs (AMD EPYC).", "Our DFT code, HSE06 single point with band energies (7 atoms, 72 k-points, bands at 1 k-point): 24 s on 16 vCPUs (AMD EPYC).", "Our DFT code, r²SCAN single point with band energies (7 atoms, 225 k-points, bands at 4 k-points): 8 s on 4 vCPUs (AMD EPYC).", "Our DFT code, r²SCAN DFPT Γ-point phonons, permittivity and Born charges with their ground state (7 atoms, 120 k-points, further k-points of its own for the field's response): 14 s on 16 vCPUs (AMD EPYC).", "pydefect, finite-size charge corrections, 14 runs: 3 to 5 s each on 4 vCPUs, summing to 50 s.", "Our DFT code, r²SCAN single point, 5 runs (63 atoms, 1 k-point): from 19 s to 85 s (spin-polarised, charged cell) on 4 vCPUs (Intel Xeon), summing to 3.5 min.", "Our DFT code, r²SCAN single point with band energies (7 atoms, 225 k-points, bands at 19 k-points): 22 s on 4 vCPUs (Intel Xeon).", "Its runs, timed or not, include those on the perfect crystal, and any on an element, but not those behind its hull of competing phases."]}}